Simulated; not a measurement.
{"formula": "In2O3", "space_group": "R-3c", "property": "point defect", "of": {"defect": "Sn on In's site"}, "method": {"name": "r²SCAN supercell at one k-point, searched from several starting structures in PBEsol, corrected for its size, and set against HSE06's band edges", "program": "VASP 6.6.1, with our DFT code for the band edges and the permittivity, and pydefect 0.10.1 for the correction", "known_error": "Twenty donors' levels were 0.15 eV from measured ones on average, but the seven deeper than 0.1 eV were 0.4 off and the worst 1.4; formation energies were 0.5 eV off for Schottky and Frenkel pairs, nearly all in halides, and a like calculation of neutral oxygen vacancies was 0.8 eV off."}, "notes": ["Charges from +1 to −1 were calculated, in a supercell of 60 atoms whose images lie 9.7 Å apart. There, at one mean-value k-point, away from Γ, VASP relaxed eight defect structures with PBEsol, and then, with r²SCAN, the best at each charge that the defect held. A relaxation stops, often at its first step in the second functional, once it is predicted to gain under 4 meV more in the first or 8 meV in the second, and that gain is counted. One that runs out of steps may have up to 50 meV left. The size correction (after Kumagai and Oba) uses a static permittivity of 11.1 to 14.0 by axis.", "O₂ is taken as no richer than at 1000 K and 1 bar, and all else is at 0 K.", "The remaining notes are on the crystal's structure and ground state.", "The measured crystal that matches it was made under high pressure, and may be only metastable at normal pressure.", "A real form can lie above another if it is made at high pressure or temperature. DFT can also misrank two forms, as r²SCAN puts rutile above anatase, and hcp Co above bcc.", "The gap of an oxide of Zn, Cd, In or tetravalent Sn in r²SCAN is often half the real one."], "caution": "Some of these results are doubtful; see the notes after them.", "values": {"host_band_gap_eV": 2.74, "stable_charges": [1, 0], "further_charges_may_be_stable": true, "transition_levels": [{"charges": "+1/0", "above_valence_band_eV": 2.72, "below_conduction_band_eV": 0.02, "kind": "shallow donor"}], "formation_energy_with_fermi_level_at_valence_band_top_eV": {"+1": -3.15, "0": -0.43}, "formation_energy_with_fermi_level_in_mid_gap_eV": -1.78, "growth_for_these_energies": {"favours_the_defect": "most", "chemical_potentials_from_elements_at_0_K_eV": {"Sn": 0.0, "In": -0.37}, "in_equilibrium_with": ["elemental Sn", "solid SnO₂ from the Materials Project"]}}, "structure": {"cell": {"a": 5.508, "c": 14.561}, "sites": [["In", "12c", 0, 0, 0.143], ["O", "18e", 0.2966, 0, 0.25]], "relaxed_in": "r²SCAN", "starting_structure": "a measured one from the Crystallography Open Database"}, "ground_state": {"method": "r²SCAN", "program": "our DFT code", "energy_above_hull_meV_per_atom": 21, "magnetic_order": "none"}, "notes_on_the_results": {"notes": ["Its formation energy is below zero at every Fermi level, so either the crystal takes up this defect in bulk, or a competing phase that would limit it isn't listed.", "Aligned by the mean electrostatic potential, HSE06's valence-band top lies 0.75 eV below r²SCAN's, and its conduction-band bottom 0.17 eV above r²SCAN's, whose gap is 1.81 eV with the supercell's settings. Unless it is said below, a deep level stays put while those edges move, so its depth changes by that edge's shift.", "The level (+1/0) is shallow: no deeper state of its electron was found by a search that began in PBEsol, and a hydrogen-like model with a calculated band mass of 0.2 free-electron masses binds it by roughly 0.018 eV.", "At a charge of +1, it has 6 O at 2.04 to 2.15 Å, where In had 6 O at 2.13 to 2.26 Å.", "Lower forms of this crystal don't count as competing phases. So where a listed phase is only such a form with defects in it, as judged by its atoms' distances to their neighbours, its energy is raised by this crystal's height above that form.", "At a charge of −1 the extra electrons spread widely from each of the search's usual starting structures that settled in PBEsol, whose conduction band lies too low. So four distorted starting structures were relaxed again at a k-point where that band lies 1.04 eV higher. None gave a settled structure with those electrons localised in the gap. A DX centre isn't ruled out.", "Only the nearest neighbours are listed, so longer bonds may be left out. HSE06 often makes so wide a gap too narrow, by a few tenths of an eV or, in the widest, by over 2 eV, so levels may lie further from one edge or both than is given, and one just inside the true gap may be missed. The edges' error also passes into the formation energies of charged states, and of those with a shallow or localised carrier.", "The remaining notes are on the crystal's structure and ground state.", "The crystal lies 21 meV per atom above another structure of this formula, a measured one (COD 2310009) in space group Ia-3."]}, "run_times": {"this_property": ["Our DFT code, r²SCAN single point (10 atoms, 4×4×4 k-mesh): 6 s on 4 vCPUs (Intel Xeon Platinum 8488C).", "Our DFT code, HSE06 single point with band energies, 2 runs (10 atoms, 4×4×4 k-mesh, bands at 1 k-point): 9 to 13 s each on 16 vCPUs (AMD EPYC).", "Our DFT code, r²SCAN single point with band energies (10 atoms, 196 k-points, bands at 4 k-points): 11 s on 4 vCPUs (Intel Xeon).", "Our DFT code, r²SCAN DFPT Γ-point phonons, permittivity and Born charges with their ground state (10 atoms, 5×5×5 k-mesh, further k-points of its own for the field's response): 52 s on 4 vCPUs (Intel Xeon 6975P-C).", "pydefect, finite-size charge corrections, 7 runs: 2 to 3 s each on 4 vCPUs (Intel Xeon), summing to 15 s.", "Its runs, timed or not, include those on the perfect crystal, and any on an element, but not those behind its hull of competing phases."]}}